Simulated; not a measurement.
{"formula": "C20H14ClN", "space_group": "P-1", "property": "relaxed structure and formation energy", "method": {"name": "r²SCAN+rVV10", "program": "dft", "known_error": "On molecular and organic crystals with hydrogen in our tests, none with a Hubbard U, it put 14 formation energies 0.1 eV per atom below their measured enthalpies, and made volumes 5% too small, on average. Its competing phases and elements may have used any of our builds. Put on one zero, their energies agreed within 0.13 meV per atom in nine of ten, but about one magnetic run in fifty ended in another state."}, "notes": ["The hull is built from a list of measured and predicted phases of these elements, in the same method. Most of those were relaxed by a learned potential and then loosely by DFT, which in a few left the potential's cell as it was.", "The formation energy leaves out zero-point energy, which matters with so much hydrogen.", "The cohesive energy is relative to free atoms, and not to free molecules.", "An organic compound can lie far above the hull and still keep, since its bonds change only over high barriers.", "The groups are judged by their atoms' distances, and leave out bonds to metals.", "A label such as C1 counts that element's sites, in the structure's order.", "The formation energy is relative to graphite, H₂ molecules, N₂ molecules and Cl₂ molecules.", "Our list of phases has no other structure of this formula, so none was compared.", "In a crystal of molecules, the gap in r²SCAN+rVV10 was typically 35 to 45% narrower than by G₀W₀ in our tests."], "values": {"formation_energy_eV_per_atom": -0.005, "energy_above_hull_meV_per_atom": 202, "cohesive_energy_eV_per_atom": 5.37, "band_gap_eV": 3.07, "gap_is_direct": false, "least_direct_gap_eV": 3.16, "density_g_per_cm3": 1.4, "volume_Å3_per_atom": 10.03, "magnetic_order": "none", "covalent_groups_of_non_metals_per_formula_unit": {"C20H14ClN": 1}, "dimensions_of_bonding": 0, "is_polar": false, "nearest_neighbours_Å": {"C–H": 1.08, "C–N": 1.31, "C–C": 1.38, "C–Cl": 1.74}, "neighbours": {"C1, C3, C6, C8 and C9": "3 C at 1.39 to 1.50 Å", "C2, C5, C7, C10, C12, C13, C14, C15, C17, C18 and C20": "1 H at 1.08 to 1.09 Å and 2 C at 1.38 to 1.41 Å (C–C–C 118 to 121°)", "C4 and C16": "1 N at 1.31 to 1.37 Å and 2 C at 1.41 to 1.48 Å", "C11": "3 H (2 at 1.09 and 1 at 1.10 Å) and 1 C at 1.50 Å", "C19": "2 C at 1.38 and 1.40 Å (123° apart) and 1 Cl at 1.74 Å", "H1, H2, H3, H4, H5, H6, H7, H8, H9, H10, H11, H12, H13 and H14": "1 C at 1.08 to 1.10 Å", "N": "2 C at 1.31 and 1.37 Å (119° apart)", "Cl": "1 C at 1.74 Å"}, "lowest_mixture_of_other_formulas": [{"formula": "C", "share_of_atoms": 0.486}, {"formula": "CH4", "space_group": "I-43m", "share_of_atoms": 0.347, "formation_energy_eV_per_atom": -0.258, "structure_is_from": "the Materials Project"}, {"formula": "NH4Cl", "space_group": "P-43m", "share_of_atoms": 0.167, "formation_energy_eV_per_atom": -0.706, "structure_is_from": "the Materials Project"}], "energy_above_that_mixture_meV_per_atom": 202}, "structure": {"cell": {"a": 5.535, "b": 10.324, "c": 13.28, "alpha": 103.06, "beta": 89.46, "gamma": 102.05}, "sites": [["C", "2i", 0.0332, 0.1857, 0.2848], ["C", "2i", 0.0437, 0.5806, 0.2521], ["C", "2i", 0.0218, 0.2829, 0.5802], ["C", "2i", 0.0561, 0.7764, 0.5301], ["C", "2i", 0.1131, 0.6336, 0.3561], ["C", "2i", 0.108, 0.2518, 0.3889], ["C", "2i", 0.1928, 0.2146, 0.2059], ["C", "2i", 0.1589, 0.3877, 0.7912], ["C", "2i", 0.2023, 0.9086, 0.7338], ["C", "2i", 0.2271, 0.2522, 0.6227], ["C", "2i", 0.2337, 0.4396, 0.9037], ["C", "2i", 0.2919, 0.3033, 0.727], ["C", "2i", 0.3234, 0.9201, 0.2401], ["C", "2i", 0.3375, 0.3439, 0.4104], ["C", "2i", 0.29, 0.9884, 0.832], ["C", "2i", 0.3525, 0.9205, 0.6478], ["C", "2i", 0.4178, 0.3043, 0.2293], ["C", "2i", 0.4109, 0.9941, 0.3371], ["C", "2i", 0.4774, 0.9291, 0.1568], ["C", "2i", 0.4913, 0.3698, 0.3321], ["H", "2i", 0.1409, 0.1655, 0.1257], ["H", "2i", 0.1489, 0.5137, 0.2045], ["H", "2i", 0.141, 0.8546, 0.2283], ["H", "2i", 0.1631, 0.5301, 0.9381], ["H", "2i", 0.1631, 0.3622, 0.9472], ["H", "2i", 0.2723, 0.6092, 0.3884], ["H", "2i", 0.1786, 0.9853, 0.8991], ["H", "2i", 0.3368, 0.1885, 0.5744], ["H", "2i", 0.3019, 0.9858, 0.4044], ["H", "2i", 0.3925, 0.3934, 0.4901], ["H", "2i", 0.3308, 0.5604, 0.6508], ["H", "2i", 0.4346, 0.4641, 0.9146], ["H", "2i", 0.4506, 0.278, 0.7589], ["H", "2i", 0.5394, 0.3242, 0.1676], ["N", "2i", 0.2768, 0.8543, 0.548], ["Cl", "2i", 0.3707, 0.8294, 0.0348]], "relaxed_in": "r²SCAN+rVV10", "before_relaxation": {"source": "a measured one from the Crystallography Open Database", "space_group": "P-1", "cell": {"a": 5.588, "b": 10.8, "c": 13.704, "alpha": 105.53, "beta": 91.03, "gamma": 101.72}, "sites": [["C", "2i", 0.0055, 0.1745, 0.2836], ["C", "2i", 0.0196, 0.5755, 0.2628], ["C", "2i", 0.0299, 0.2825, 0.5737], ["C", "2i", 0.0574, 0.7819, 0.5348], ["C", "2i", 0.0917, 0.6301, 0.3646], ["C", "2i", 0.093, 0.2433, 0.3847], ["C", "2i", 0.1537, 0.2, 0.2059], ["C", "2i", 0.1743, 0.3923, 0.7817], ["C", "2i", 0.2282, 0.9181, 0.7346], ["C", "2i", 0.229, 0.2528, 0.6183], ["C", "2i", 0.2498, 0.4473, 0.8939], ["C", "2i", 0.2968, 0.3063, 0.7203], ["C", "2i", 0.3085, 0.9123, 0.2419], ["C", "2i", 0.3186, 0.3342, 0.4045], ["C", "2i", 0.3317, 0.9959, 0.8314], ["C", "2i", 0.3606, 0.9298, 0.6497], ["C", "2i", 0.3732, 0.2881, 0.228], ["C", "2i", 0.4081, 0.9852, 0.3366], ["C", "2i", 0.4413, 0.9229, 0.1592], ["C", "2i", 0.4592, 0.3572, 0.328], ["H", "2i", 0.1008, 0.1561, 0.1384], ["H", "2i", 0.1027, 0.516, 0.2234], ["H", "2i", 0.1545, 0.8565, 0.2331], ["H", "2i", 0.1655, 0.5161, 0.9227], ["H", "2i", 0.2085, 0.3785, 0.9268], ["H", "2i", 0.2246, 0.6079, 0.3924], ["H", "2i", 0.2466, 0.9922, 0.8887], ["H", "2i", 0.3171, 0.1963, 0.5786], ["H", "2i", 0.3212, 0.9785, 0.3928], ["H", "2i", 0.3739, 0.3799, 0.4714], ["H", "2i", 0.3914, 0.5825, 0.6578], ["H", "2i", 0.4235, 0.4823, 0.9035], ["H", "2i", 0.4287, 0.2838, 0.7486], ["H", "2i", 0.4679, 0.3024, 0.1754], ["N", "2i", 0.273, 0.8617, 0.5507], ["Cl", "2i", 0.3152, 0.8283, 0.038]]}}, "measured": ["Measured at an unlisted temperature: a = 5.588 Å, b = 10.800 Å, c = 13.704 Å, α = 105.53°, β = 91.03° and γ = 101.72° (Fang et al., Organic & biomolecular chemistry, 2020; COD 7157462). The relaxed volume is 7.1% smaller. In the measured cell, the relaxed fractional coordinates put the farthest atom 0.45 Å from its measured place."], "notes_on_the_results": {"notes": ["DFT reaches this structure both by itself and after a learned potential has taken the relaxation's first steps. No distortion of lower symmetry was looked for, except any that an order of spins or orbitals brings, so the crystal may be unstable against one.", "Its volume ends 7% smaller than in the measured structure from which it began. The calculation leaves out thermal and zero-point expansion.", "The strongest bonds, judged by their lengths, form separate C₂₀H₁₄NCl groups, and the shortest contact between those is H–H at 2.23 Å. Between atoms other than H it is C–C at 3.34 Å.", "No moments survive from a start with parallel spins.", "The band gap is indirect, from the zone-boundary point k = (0, 0.5, −0.5) to the zone-boundary point k = (0.5, −0.5, 0.5). The least direct gap lies at a point near k = (0.37, 0.08, 0.37). Here k is in the reciprocal axes of the conventional cell."]}, "run_times": {"relaxation_and_ground_state": ["The learned potential PET-MAD, first guess at the structure, which DFT may not use (72 atoms): 57 s on 4 vCPUs (AMD EPYC).", "r²SCAN+rVV10 single point, 2 runs (72 atoms, spin-polarised): 18 s (12 k-points) and 21 s (16 k-points) on 16 vCPUs (AMD EPYC).", "r²SCAN+rVV10 relaxation, 4 runs (72 atoms): from 14 s (16 k-points, 2 steps) to 41 s (12 k-points, 14 steps) on 16 vCPUs (AMD EPYC), summing to 2.1 min.", "r²SCAN+rVV10 single point with band energies, 2 runs (72 atoms, 16 k-points): 21 s (bands at 61 k-points) and 25 s (bands at 81 k-points) on 16 vCPUs (AMD EPYC).", "Together these used 61 vCPU-minutes."]}}